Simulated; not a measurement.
{"formula": "In4(P2S6)3", "space_group": "P2_1/c", "property": "spin–orbit splittings at the band edges", "method": {"name": "r²SCAN with spin–orbit coupling", "program": "dft", "known_error": "In our tests on 11 semiconductors with no atom heavier than tellurium, r²SCAN's split-off energies were typically 5% under the measured ones (in Carrier and Wei, arXiv:cond-mat/0403409), while its gaps are usually too narrow, and its spin splittings have had only one test against measurement (Sakano et al., arXiv:1205.3005)."}, "notes": ["The bands, and so the gap, were made self-consistent with spin–orbit coupling, with no atom moved.", "The crystal has an inversion, which with time reversal keeps every level twofold, so no band's spins are split.", "Coordinates of k are in the reciprocal axes of the conventional cell.", "The remaining notes are on the crystal's structure and ground state.", "The gap in r²SCAN+rVV10 is typically 20 to 30% too narrow, by our tests."], "structure": {"cell": {"a": 6.854, "b": 10.537, "c": 18.248, "beta": 107.34}, "sites": [["In", "4e", 0.0004, 0.1497, 0.3242], ["In", "4e", 0.002, 0.179, 0.0107], ["P", "4e", 0.1691, 0.0085, 0.8533], ["P", "4e", 0.1711, 0.5129, 0.6861], ["P", "4e", 0.1704, 0.0035, 0.516], ["S", "4e", 0.2463, 0.5057, 0.584], ["S", "4e", 0.2469, 0.5107, 0.9184], ["S", "4e", 0.2465, 0.1739, 0.9158], ["S", "4e", 0.2538, 0.0183, 0.7571], ["S", "4e", 0.2517, 0.6579, 0.0818], ["S", "4e", 0.2587, 0.6523, 0.4136], ["S", "4e", 0.2581, 0.6734, 0.7459], ["S", "4e", 0.2601, 0.1487, 0.2448], ["S", "4e", 0.2606, 0.1554, 0.5851]], "relaxed_in": "r²SCAN+rVV10", "starting_structure": "a measured one from the Crystallography Open Database"}, "values": {"r²SCAN_gap_without_the_coupling_eV": 1.95, "r²SCAN_gap_with_the_coupling_eV": 1.96, "valence_top_at": "near k = (0.42, 0, 0)", "conduction_bottom_at": "Γ", "valence_spin_splitting_meV": 0, "valence_spin_splitting_coefficient_α_eV_Å": 0, "conduction_spin_splitting_meV": 0, "conduction_spin_splitting_coefficient_α_eV_Å": 0}, "ground_state": {"method": "r²SCAN+rVV10", "program": "dft", "energy_above_hull_meV_per_atom": 0, "magnetic_order": "none"}, "notes_on_the_results": {"notes": ["Without the coupling, neither edge is a threefold level that lies clear of the other bands, so no split-off energy is given."]}, "run_times": {"this_property": ["r²SCAN single point, 2 runs (56 atoms): 13 s (12 k-points) and 22 s (36 k-points) on 16 vCPUs (AMD EPYC).", "r²SCAN single point with band energies, 2 runs (56 atoms, 12 k-points): 27 s (bands at 21 k-points) and 33 s (bands at 28 k-points) on 16 vCPUs (AMD EPYC).", "r²SCAN+SOC single point with band energies (56 atoms, 12 k-points, with a search for the band edges over many further k-points): 82 s on 16 vCPUs (AMD EPYC).", "Together these used 47 vCPU-minutes."]}}